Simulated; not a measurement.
{"formula": "InSn2Bi", "space_group": "R3m", "property": "relaxed structure and formation energy", "method": {"name": "r²SCAN+rVV10", "program": "dft"}, "notes": ["The values with spin–orbit coupling rest on a further run, with no atom moved. All the others leave it out.", "The hull is built from a list of measured and predicted phases of these elements, in the same method. Most of those were relaxed by a learned potential and then loosely by DFT, which in a few left the potential's cell as it was.", "Without spin–orbit coupling, which lowers free atoms of Tl, Pb, Bi and Po, the cohesive energy is too high.", "The states at the Fermi level are averaged over about 0.1 eV.", "A label such as Sn1 counts that element's sites, in the structure's order.", "The formation energy is relative to fcc In, grey Sn and rhombohedral Bi.", "Our list of phases has no other structure of this formula, so none was compared."], "values": {"formation_energy_eV_per_atom": 0.107, "energy_above_hull_meV_per_atom": 127, "cohesive_energy_eV_per_atom": 2.92, "band_gap_eV": 0.0, "states_at_fermi_level_per_eV_per_atom": 0.44, "unenhanced_sommerfeld_coefficient_mJ_per_K2_per_mol_of_atoms": 1.05, "density_g_per_cm3": 7.67, "volume_Å3_per_atom": 30.36, "magnetic_order": "none", "formation_energy_with_spin_orbit_eV_per_atom": 0.113, "band_gap_with_spin_orbit_eV": 0.0, "states_at_fermi_level_with_spin_orbit_per_eV_per_atom": 0.46, "dimensions_of_bonding": 3, "is_polar": true, "nearest_neighbours_Å": {"In–Sn": 3.02, "Sn–Bi": 3.17}, "neighbours": {"In": "6 Sn (3 at 3.02 and 3 at 3.11 Å) and 1 Bi at 3.58 Å", "Sn1": "3 In at 3.11 Å, 3 Bi at 3.17 Å and 1 Sn at 3.32 Å", "Sn2": "3 In at 3.02 Å, 3 Bi at 3.18 Å and 1 Sn at 3.32 Å", "Bi": "6 Sn (3 at 3.17 and 3 at 3.18 Å) and 1 In at 3.58 Å"}, "lowest_mixture_of_other_formulas": [{"formula": "InBi", "space_group": "F-43m", "share_of_atoms": 0.5, "formation_energy_eV_per_atom": -0.04, "structure_is_from": "the Materials Project"}, {"formula": "Sn", "share_of_atoms": 0.5}], "energy_above_that_mixture_meV_per_atom": 127}, "structure": {"cell": {"a": 4.471, "c": 21.042}, "sites": [["In", "3a", 0, 0, 0], ["Sn", "3a", 0, 0, 0.2505], ["Sn", "3a", 0, 0, 0.4082], ["Bi", "3a", 0, 0, 0.8299]], "relaxed_in": "r²SCAN+rVV10", "before_relaxation": {"source": "a calculated one from the Alexandria database", "space_group": "R3m", "cell": {"a": 4.832, "c": 19.322}, "sites": [["In", "3a", 0, 0, 0], ["Sn", "3a", 0, 0, 0.2363], ["Sn", "3a", 0, 0, 0.3996], ["Bi", "3a", 0, 0, 0.8235]]}}, "notes_on_the_results": {"notes": ["DFT reaches this structure both by itself and after a learned potential has taken the relaxation's first steps. No distortion of lower symmetry was looked for, except any that an order of spins or orbitals brings, so the crystal may be unstable against one.", "The InBi in the mixture lies 13 meV per atom below a measured form, which is in space group P4/nmm (COD 9008957).", "No moments survive from a start with parallel spins."], "on_the_method": {"known_error": "On compounds with a large volume per atom in our tests, it missed measured formation enthalpies by 0.06 eV per atom and volumes by 1.7% on average. Its competing phases and elements may have used any of our builds. Put on one zero, their energies agreed within 0.13 meV per atom in nine of ten, but about one magnetic run in fifty ended in another state."}}, "run_times": {"relaxation_and_ground_state": ["The learned potential PET-MAD, first guess at the structure, which DFT may not use (4 atoms): 16 s on 4 vCPUs (AMD EPYC).", "r²SCAN+rVV10 single point, 4 runs (4 atoms): from 9 s (256 k-points, light settings) to 14 s (108 k-points, spin-polarised) on 4 vCPUs (Intel Xeon), summing to 48 s.", "r²SCAN+rVV10 relaxation, 3 runs (4 atoms): from 21 s (196 k-points, 7 steps) to 35 s (320 k-points, 10 steps) on 4 vCPUs (Intel Xeon), summing to 79 s.", "r²SCAN+rVV10 relaxation (4 atoms, 2,048 k-points, 7 steps): 26 s on 16 vCPUs (Intel Xeon).", "r²SCAN+rVV10 single point with band energies (4 atoms, 392 k-points, bands at 213 k-points): 29 s on 4 vCPUs (Intel Xeon).", "r²SCAN+rVV10 single point with density of states (4 atoms, 1,323 k-points): 9 s on 16 vCPUs (AMD EPYC).", "r²SCAN+rVV10+SOC single point with density of states (4 atoms, 1,323 k-points): 29 s on 16 vCPUs (Intel Xeon).", "Together these used 29 vCPU-minutes."]}}